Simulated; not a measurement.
{"formula": "Cd4BeS5", "space_group": "I-4", "property": "surface energy and band edges", "of": {"face": "(1 0 1)", "terminations": ["S, with Be at 0.17 Å beneath it as cut", "Cd, with S at 0.19 Å beneath it as cut"]}, "method": {"name": "r²SCAN on a slab", "program": "dft"}, "notes": ["The cut breaks 8.5 Cd–S (2.53 to 2.55 Å) and 2.1 Be–S (2.14 Å) bonds per nm², for the two new faces together.", "The slab's two sides differ, so its energy and stress are their means, and any pair of numbers is in the order of the terminations.", "The slab is bare and stoichiometric. A learned potential (PET-OMat) chose its cut.", "The remaining notes are on the crystal's structure and ground state.", "The gap in r²SCAN is typically 20 to 30% too narrow, by our tests."], "caution": "Some of these results are doubtful; see the notes after them.", "values": {"mean_surface_energy_J_per_m2": null, "ionisation_energy_eV": null, "electron_affinity_eV": null}, "structure": {"cell": {"a": 8.922, "c": 5.691}, "sites": [["Cd", "8g", 0.1045, 0.2902, 0.4999], ["Be", "2a", 0, 0, 0], ["S", "2c", 0, 0.5, 0.25], ["S", "8g", 0.0837, 0.8217, 0.786]], "relaxed_in": "r²SCAN", "starting_structure": "a calculated one, made by putting other elements into a structure from the Materials Project or the Crystallography Open Database and relaxing it with the learned potential PET-OMat", "slab": {"atoms": 50, "thickness_A": 24.0, "surface_cell": {"a": 6.92, "b": 6.92, "gamma": 80.3}}}, "ground_state": {"method": "r²SCAN", "program": "dft", "energy_above_hull_meV_per_atom": 25, "magnetic_order": "none"}, "notes_on_the_results": {"notes": ["As cut, the slab has an electric field inside, from a polar cut or from charge that passes between its sides, and it wasn't relaxed. Another termination of this face needn't have one. Such a field tilts a slab's levels, and makes its energy depend on its thickness. So its figures are unreliable, and none is given as a value."], "on_the_method": {"known_error": "None applies, since it gives no value."}}, "run_times": {"this_property": ["The learned potential PET-OMat, first guess at the structure, which DFT may not use (10 atoms): 9 s on 4 vCPUs (Intel Xeon).", "The learned potential PET-OMat, screening and relaxations of candidate slabs, 4 runs (at most 128 atoms): from 51 s (1 face) to 8.1 min (15 faces) on 16 vCPUs, summing to 12 min.", "r²SCAN relaxation in a fixed cell, 8 runs (cell with vacuum): from 26 s (30 atoms, 6 k-points, 6 steps) to 69 s (90 atoms, 3 k-points, 5 steps) on 16 vCPUs (AMD EPYC), summing to 6.1 min.", "r²SCAN single point, 16 runs: from 19 s (60 atoms, 2 k-points, cell with vacuum) to 3.1 min (50 atoms, 64 k-points, cell with vacuum) on 16 vCPUs (AMD EPYC), summing to 16 min.", "r²SCAN single point, 6 runs: from 15 s (10 atoms, 72 k-points) to 41 s (30 atoms, 6 k-points, cell with vacuum) on 4 vCPUs (AMD EPYC), summing to 2.7 min.", "r²SCAN single point with band energies, 4 runs (cell with vacuum): from 94 s (50 atoms, 12 k-points, bands at 22 k-points) to 4.4 min (90 atoms, 6 k-points, bands at 17 k-points) on 16 vCPUs (AMD EPYC), summing to 11 min.", "r²SCAN single point with band energies (10 atoms, 45 k-points, bands at 1 k-point): 11 s on 4 vCPUs (AMD EPYC).", "HSE06 single point (10 atoms, 45 k-points): 15 s on 16 vCPUs (AMD EPYC).", "HSE06 single point, 4 runs (cell with vacuum): from 9.2 min (30 atoms, 6 k-points) to 23 min (60 atoms, 3 k-points) on 16 vCPUs (AMD EPYC), summing to 58 min.", "Together these used 28 vCPU-hours.", "These runs were for 6 cuts of its faces together."]}}